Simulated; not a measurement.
{"formula": "C10H14MnO12", "space_group": "C2/c", "property": "Bader charges", "method": {"name": "r²SCAN+U+rVV10 (U = 1.7 eV on Mn), with Bader's analysis of the density", "program": "our DFT code", "known_error": "In our tests on over 100 crystals, our DFT code's and VASP's mean charges of an element differed by 0.01 e in the median, and by about 0.3 e at most, in perchlorates, where our DFT code's match a calculation with all the electrons."}, "notes": ["Sites are numbered by element in the order of the structure's list, and are given only where an element's atoms differ by 0.05 e or more.", "A Bader charge is not an oxidation state: in a salt it's usually smaller, and in an alloy it also counts how the atoms share the space.", "Our own script averages the atoms' charges, and gives any maximum of the density on a bond between two like atoms of a non-metal or metalloid to those atoms.", "The remaining notes are on the crystal's structure and ground state.", "In our tests on oxides of divalent Mn or Ni, the gap in r²SCAN with a U was mostly too narrow, by up to 1.8 eV.", "r²SCAN+U+rVV10 can choose the wrong magnetic order, or give one to a crystal that really has none."], "caution": "The crystal's structure or ground state is in some doubt; see the notes after the results.", "values": {"mean_charges_e": {"Mn": 1.62, "H": 0.4, "C": 0.78, "O": -1.25}, "charges_of_unlike_sites_e": {"H1": 0.09, "H2": 0.64, "H3": 0.64, "H4": 0.64, "H5": 0.09, "H6": 0.63, "H7": 0.07, "C1": 0.94, "C2": 0.95, "C3": 0.66, "C4": 0.94, "C5": 0.38, "O1": -1.27, "O2": -1.27, "O3": -1.24, "O4": -1.17, "O5": -1.27, "O6": -1.26}, "mean_basin_volumes_Å3": {"Mn": 10.1, "H": 3.4, "C": 7.6, "O": 16.5}}, "structure": {"cell": {"a": 11.775, "b": 12.903, "c": 8.816, "beta": 95.88}, "sites": [["Mn", "4e", 0, 0.1538, 0.25], ["H", "8f", 0.1202, 0.4909, 0.2172], ["H", "8f", 0.1065, 0.0431, 0.0357], ["H", "8f", 0.106, 0.0287, 0.6828], ["H", "8f", 0.1356, 0.2121, 0.5184], ["H", "8f", 0.0702, 0.4, 0.3496], ["H", "8f", 0.2068, 0.1498, 0.4111], ["H", "8f", 0.2192, 0.4206, 0.3452], ["C", "8f", 0.1109, 0.2806, 1.0038], ["C", "8f", 0.1221, 0.2108, 0.8716], ["C", "8f", 0.1299, 0.3681, 0.9092], ["C", "8f", 0.14, 0.3041, 0.7762], ["C", "8f", 0.1354, 0.4564, 0.3299], ["O", "8f", 0.091, 0.2716, 0.1389], ["O", "8f", 0.1052, 0.0426, 0.1462], ["O", "8f", 0.1173, 0.1166, 0.8495], ["O", "8f", 0.1303, 0.465, 0.9474], ["O", "8f", 0.1311, 0.1527, 0.4474], ["O", "8f", 0.154, 0.3181, 0.6396]], "relaxed_in": "r²SCAN+U+rVV10 (U = 1.7 eV on Mn)", "starting_structure": "a measured one from the Crystallography Open Database"}, "ground_state": {"method": "r²SCAN+U+rVV10", "program": "our DFT code", "energy_above_hull_meV_per_atom": 245, "magnetic_order": "ferromagnetic", "kind_of_order_is_decided_in_this_method": false}, "notes_on_the_results": {"notes": ["The remaining notes are on the crystal's structure and ground state.", "Its volume ends 9% smaller and its cell's a ends 6% shorter than in the measured structure from which it began. The calculation leaves out thermal and zero-point expansion.", "The magnetic order is undecided, since the lowest states are too close to rank with confidence."]}, "run_times": {"this_property": ["Our DFT code, r²SCAN+U+rVV10 single point with Bader charges (74 atoms, 75 k-points, spin-polarised): 59 s on 16 vCPUs (AMD EPYC)."]}}